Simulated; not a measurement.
{"film": "amorphous In–Ga–Zn oxide (In:Ga:Zn = 1:3:6)", "defect": "an oxygen vacancy", "method": "Plane-wave PAW DFT in VASP 6.6.1, with the potentials In_d, Ga_d_GW, Zn, O and H, at 450 eV, in a periodic amorphous cell of about 72 metal atoms, made self-consistent at the one k-point (¼, ¼, ¼). Each run begins with a rough one in PBEsol, which in a charged cell gives a BRMIX warning, as it starts from neutral atoms. Every run is a single point at a structure that r²SCAN relaxed in our DFT code, in a cell that a learned potential had quenched. A defect's structure is a minimum from a search about one site. It needn't be the lowest there, nor its charge the stable one. The cell has one defect for about 100 O, and a uniform background cancels any charge. Its O are matched to the perfect film's by the least movement, which also names any vacant site, and a distance from the defect is from the nearest of that site and its H. r²SCAN and LAK are meta-GGAs, and HSE06 is a screened hybrid. A hyperfine coupling, as ESR or ENDOR sees it, is between the cell's one unpaired electron and a nucleus, with the atoms at rest, scalar relativity and no spin–orbit coupling. It has an isotropic (Fermi contact) part and a dipolar one, and its principal values include both. The core's polarisation is included for O, and left out for the metals. The nuclear g-factors are 5.586 for ¹H, −0.758 for ¹⁷O, 1.231 for ¹¹⁵In, 1.344 for ⁶⁹Ga and 0.350 for ⁶⁷Zn, from PySCF's table. An atom's spin is that within its own sphere, so the atoms' spins add up to less than one, and H's small sphere holds only about 37% of a neutral H atom's. The spread is the share of the atoms over which the spin lies, by the participation ratio of their spins' sizes. The pattern's standard deviation is that in field of all the ESR lines together, resolved splittings included, from the couplings of all the cell's In, Ga and H, taken as those isotopes, over all directions, at a g of 2 and in a much greater field. It isn't one line's width, and where one nucleus gives most of it, ESR may see separate lines. In, Ga and Zn count as bonded to O within 2.65, 2.35 and 2.5 Å, and to H within 2.45, 2.2 and 2.25, and H to O within 1.3.", "film's_making": "The film is modelled by 8 cubic, periodic and stoichiometric cells of 154 atoms, with no surface and no hydrogen of their own. A learned potential cooled each from a melt, at 10 K/ps from 1,900 to 700 K, at no pressure. r²SCAN relaxed the cells to zero pressure, though a cube keeps a shear stress of about 1 GPa, and aged them: it put a vacancy (neutral, and +2) or a proton at each O, or a hydride beside each metal atom, relaxed, undid that and relaxed again, and kept any form that was over 0.04 eV lower with no O–O or metal–metal bond. A wider search can still find lower ones. A sputtered or ALD film isn't made so, and its structure may differ.", "known_errors": "Such a form is almost never the stable one, and many sites have none. Of about 2,100, 99% lay over the mean of the two neighbouring charges in HSE06, and a neutral H atom by 1.7 to 3.2 eV. In eight small radicals in r²SCAN, each element's largest principal values were on average within 3% of those of PySCF with all electrons. In another, whose spin lies in a p orbital of O, r²SCAN's isotropic part there was 50% too large, and HSE06's 4%. At a Zn with spin in its d shell, the core's term that is left out can exceed the isotropic coupling. In six defects' cells in r²SCAN, four k-points moved the largest isotropic coupling by at most 3%, though in three the gap closed, so a larger cell, which wasn't tried, might not hold the electron so. LAK's and HSE06's values are at r²SCAN's structure, and would differ at their own. No second code has repeated a film.", "lab_check": "Against the largest principal values at ten nuclei, of interstitial Zn in ZnSe, H in CaF₂, muonium in MgO and the radicals ZnH, GaO and InO, HSE06's median miss was 5%, with eight within 30%, which passes our bars of 15% and three quarters. r²SCAN's was 5%, and LAK's 6%. But the only Ga and In among them, in GaO and InO, were 46 and 68% too small in HSE06, 30 and 44% in r²SCAN, and 10 and 12% in LAK. We found no measured coupling of a vacancy, or in a film.", "series": "Hyperfine couplings: oxygen vacancies in amorphous In–Ga–Zn oxide (In:Ga:Zn = 1:3:6)", "cell": {"name": "cell 3, site 120", "atoms_with_no_defect": "In7 Ga21 Zn42 O84", "side_Å": 12.53, "film's_density_g/cm³": 5.44}, "charge": "+1", "metals_about_the_vacant_site_in_the_perfect_film": "GaZn3", "atoms_within_4_Å_of_the_defect_or_described_below,_by_their_numbers_in_this_cell,_xyz_in_Å": "the vacant site: 0.00 0.00 0.00; Ga 8: 1.51 0.78 -0.03; Zn 52: -1.17 1.70 -0.07; Zn 60: -1.29 -0.77 -1.83; O 99: 1.20 -2.27 0.39; O 118: 0.66 2.51 -0.12; O 111: -2.40 0.47 -0.92; Zn 32: 0.02 -1.97 1.87; O 115: 2.28 0.66 -1.73; O 88: 0.58 -0.41 2.92; O 129: -1.88 -1.84 1.59; O 124: 2.76 0.52 1.41; O 145: -1.46 -2.52 -1.26; O 70: -0.33 0.06 -3.18; O 91: -0.93 2.25 2.22; Zn 69: 0.78 -2.96 -1.31; Ga 24: -0.44 1.03 3.44; Ga 12: -2.29 -3.10 0.31; Ga 14: 2.42 -0.46 3.00; In 5: 1.73 -0.43 -3.45; O 84: -3.38 0.63 1.88; O 81: -1.99 3.46 0.29; In 4: -0.10 4.06 1.33; Zn 46: 1.55 3.90 -1.28", "electrons": "one more than O²⁻, OH⁻, H⁻ and H₂ need", "spin's_spread": {"r²SCAN": 0.04, "LAK": 0.039, "HSE06": 0.033}, "atom_with_the_most_spin_in_its_sphere": {"r²SCAN": "Ga 8", "LAK": "Ga 8", "HSE06": "Ga 8"}, "nuclei,_which_are_any_H_and_the_atoms_with_the_most_spin_or_contact_density": [{"nucleus": "⁶⁹Ga of atom 8", "neighbours": "O at 1.86, 1.93 and 1.94 Å; nearest metal Zn at 2.84 Å", "from_the_defect_Å": 1.7, "in_the_perfect_film": "O at 1.84, 1.85, 1.87 and 1.91 Å; nearest metal Zn at 2.86 Å", "moved_from_there_Å": 0.19, "spin_in_s,_p_and_d": {"r²SCAN": "0.140 0.088 0.005", "LAK": "0.145 0.088 0.003", "HSE06": "0.148 0.091 0.008"}, "isotropic_coupling_MHz": {"r²SCAN": 2775, "LAK": 2905, "HSE06": 2899}, "principal_values_MHz": {"r²SCAN": [2717, 2720, 2887], "LAK": [2841, 2844, 3029], "HSE06": [2837, 2841, 3019]}}, {"nucleus": "¹⁷O of atom 118", "neighbours_(and_how_many_O_each_metal_has)": "Ga at 1.94 Å (3 O), Zn at 2.00 Å (4 O), Zn at 2.01 Å (4 O), In at 2.25 Å (6 O)", "from_the_defect_Å": 2.6, "in_the_perfect_film": "Ga at 1.87 Å (4 O), Zn at 1.96 Å (4 O), In at 2.17 Å (6 O), Zn at 2.24 Å (5 O)", "moved_from_there_Å": 0.16, "spin_in_s,_p_and_d": {"r²SCAN": "0.013 0.067 0.000", "LAK": "0.013 0.071 0.000", "HSE06": "0.014 0.067 0.000"}, "isotropic_coupling_MHz": {"r²SCAN": -118, "LAK": -119, "HSE06": -126}, "principal_values_MHz": {"r²SCAN": [-105, -105, -145], "LAK": [-106, -106, -145], "HSE06": [-112, -112, -154]}}, {"nucleus": "¹⁷O of atom 115", "neighbours_(and_how_many_O_each_metal_has)": "Ga at 1.86 Å (3 O), Zn at 1.89 Å (4 O), In at 2.11 Å (5 O)", "from_the_defect_Å": 2.93, "in_the_perfect_film": "Ga at 1.85 Å (4 O), Zn at 1.88 Å (4 O), In at 2.12 Å (5 O)", "moved_from_there_Å": 0.1, "spin_in_s,_p_and_d": {"r²SCAN": "0.007 0.035 0.000", "LAK": "0.007 0.038 0.000", "HSE06": "0.008 0.035 0.000"}, "isotropic_coupling_MHz": {"r²SCAN": -68.5, "LAK": -67.8, "HSE06": -70.7}, "principal_values_MHz": {"r²SCAN": [-61.0, -61.6, -82.9], "LAK": [-60.5, -60.7, -82.3], "HSE06": [-62.8, -63.4, -85.8]}}, {"nucleus": "⁶⁷Zn of atom 52", "neighbours": "O at 1.94, 1.97, 2.00 and 2.37 Å; nearest metal Ga at 2.84 Å", "from_the_defect_Å": 2.07, "in_the_perfect_film": "O at 1.96, 1.99, 2.09, 2.24 and 2.35 Å; nearest metal Zn at 2.76 Å", "moved_from_there_Å": 0.22, "spin_in_s,_p_and_d": {"r²SCAN": "0.005 0.004 0.013", "LAK": "0.004 0.004 0.013", "HSE06": "0.007 0.006 0.011"}, "isotropic_coupling_MHz": {"r²SCAN": 24.3, "LAK": 19.1, "HSE06": 28.1}, "principal_values_MHz": {"r²SCAN": [20.3, 24.8, 27.9], "LAK": [14.9, 19.3, 23.0], "HSE06": [24.3, 28.0, 32.0]}}, {"nucleus": "⁶⁷Zn of atom 46", "neighbours": "O at 1.89, 1.93, 2.01 and 2.05 Å; nearest metal In at 3.08 Å", "from_the_defect_Å": 4.38, "in_the_perfect_film": "O at 1.89, 1.95, 1.96 and 2.03 Å; nearest metal In at 3.08 Å", "moved_from_there_Å": 0.06, "spin_in_s,_p_and_d": {"r²SCAN": "0.005 0.004 0.001", "LAK": "0.005 0.004 0.001", "HSE06": "0.005 0.004 0.001"}, "isotropic_coupling_MHz": {"r²SCAN": 24.1, "LAK": 22.1, "HSE06": 21.8}, "principal_values_MHz": {"r²SCAN": [23.1, 23.5, 25.9], "LAK": [21.0, 21.4, 23.9], "HSE06": [20.9, 21.1, 23.5]}}, {"nucleus": "¹¹⁵In of atom 4", "neighbours": "O at 2.12, 2.13, 2.18, 2.24, 2.25 and 2.33 Å; nearest metal Zn at 2.94 Å", "from_the_defect_Å": 4.27, "in_the_perfect_film": "O at 2.12, 2.13, 2.17, 2.19, 2.27 and 2.36 Å; nearest metal Zn at 3.01 Å", "moved_from_there_Å": 0.02, "spin_in_s,_p_and_d": {"r²SCAN": "0.004 0.002 0.001", "LAK": "0.003 0.002 0.001", "HSE06": "0.004 0.002 0.001"}, "isotropic_coupling_MHz": {"r²SCAN": 119, "LAK": 93, "HSE06": 115}, "principal_values_MHz": {"r²SCAN": [116, 117, 124], "LAK": [90, 91, 98], "HSE06": [112, 113, 120]}}], "ESR_pattern's_standard_deviation_mT": {"whole": {"r²SCAN": 112.0, "LAK": 116.7, "HSE06": 116.7}, "without_the_nucleus_that_adds_most": {"r²SCAN": 15.6, "LAK": 11.8, "HSE06": 14.3}}, "run_times": ["r²SCAN single point with spin, and hyperfine couplings, in VASP (153 atoms): 1,536 s on 16 vCPUs (AMD EPYC).", "LAK single point with spin, and hyperfine couplings, in VASP (153 atoms): 1,197 s on 16 vCPUs (Intel Xeon).", "HSE06 single point with spin, and hyperfine couplings, in VASP (153 atoms): 1,882 s on 32 vCPUs (Intel Xeon)."]}